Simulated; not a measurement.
{"series": "Knocking F, kicked with any ligands of its own, off Si(111), with one H on each top Si atom, along the normal, after a modification (6 in the cell, or 5.2 per nm²)", "what_changes": "the modifier, and with it the site", "about": "These values are gathered from the members' own records, and the series may have further members that aren't given here. A pair of members is compared in the methods that have both. The methods disagree on it if two put it in opposite orders, each by more than any stated margin, and it's otherwise too close to tell if one is within that margin. Signs are counted likewise. A percentage is null where the mean size is within the margin. Agreement between methods doesn't show that they're right.", "quantities": [{"quantity": "the least kick that takes it off, in eV", "methods_and_checks": ["Molecular dynamics in r²SCAN in VASP, on few k-points, with each threshold found to within 3%. Where surfaces are compared, each has one site, chosen for its few bonds to the host, and beside a foreign atom if any is. It needn't be the easiest site. A group's atoms all get the same velocity, and the threshold for a recoil of just one of them could be quite different. A sample was searched again in other functionals. Three thresholds in r²SCAN were checked against electron-beam damage. A threshold's largest part is the energy to free an atom, which was checked by 24 elements' cohesive energies, without zero-point or spin–orbit terms. In r²SCAN those are a mean of 0.36 eV (6%) off, and the differences between elements 0.51 eV (25%), of which 94% have the right sign. The three thresholds meet the marks that were set beforehand, but those differences miss theirs, of 20%, so a comparison between elemental solids is rough."], "members": [{"member": "H replaced by F: F from atom 63, with 1 bond to Si", "r²SCAN": 6.59}, {"member": "added HF: F from atom 67, with 1 bond to Si", "r²SCAN": 8.51}]}, {"quantity": "the frozen removal energy, in eV", "methods_and_checks": ["In VASP, on few k-points. The energy to take the kicked atoms far away with every atom frozen, theirs and the slab's, as single points on the r²SCAN structure. The slab and the free atoms are each neutral, and each the lowest that a few starting spins led to. The other methods start from r²SCAN's electronic states, and only rVV10 has long-range dispersion. Nothing relaxes, so it's more than a desorption energy. It can't be measured."], "members": [{"member": "H replaced by F: F from atom 63, with 1 bond to Si", "r²SCAN": 5.76, "r²SCAN+rVV10": 5.81, "PBEsol": 6.14, "RPBE": 5.54, "HSE06": 5.65}, {"member": "added HF: F from atom 67, with 1 bond to Si", "r²SCAN": 6.77, "r²SCAN+rVV10": 6.8, "PBEsol": 7.08, "RPBE": 6.45, "HSE06": 6.63}], "agreement": {"margin": 0.1, "all methods": {"on_each_member's_sign": {"agree": 2, "disagree": 0}, "on_each_pair's_order": {"agree": 1, "disagree": 0}}, "r²SCAN+rVV10 against r²SCAN": {"on_each_member's_sign": {"agree": 2, "disagree": 0}, "on_each_pair's_order": {"agree": 1, "disagree": 0}, "mean_difference": 0.04, "mean_absolute_difference_as_percent_of_the_mean_size": 0.6, "mean_absolute_difference_in_changes_between_members_as_percent_of_their_mean_size": 2.0}, "PBEsol against r²SCAN": {"on_each_member's_sign": {"agree": 2, "disagree": 0}, "on_each_pair's_order": {"agree": 1, "disagree": 0}, "mean_difference": 0.345, "mean_absolute_difference_as_percent_of_the_mean_size": 5.5, "mean_absolute_difference_in_changes_between_members_as_percent_of_their_mean_size": 6.9}, "RPBE against r²SCAN": {"on_each_member's_sign": {"agree": 2, "disagree": 0}, "on_each_pair's_order": {"agree": 1, "disagree": 0}, "mean_difference": -0.27, "mean_absolute_difference_as_percent_of_the_mean_size": 4.3, "mean_absolute_difference_in_changes_between_members_as_percent_of_their_mean_size": 9.9}, "HSE06 against r²SCAN": {"on_each_member's_sign": {"agree": 2, "disagree": 0}, "on_each_pair's_order": {"agree": 1, "disagree": 0}, "mean_difference": -0.125, "mean_absolute_difference_as_percent_of_the_mean_size": 2.0, "mean_absolute_difference_in_changes_between_members_as_percent_of_their_mean_size": 3.0}}}]}